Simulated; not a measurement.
{"film": "amorphous Ta₂O₅", "guest": "Nb", "method": "Plane-wave PAW DFT in our DFT code, at Γ, in fixed periodic cells with one added atom of the guest. Many starts were proposed by a learned potential, and r²SCAN found every structure here, with a cutoff of 330 eV, coarse grids and a held total spin. Energies are single points at those structures, with a free spin and the program's search for lower electronic states, in r²SCAN, r²SCAN+rVV10 and PBEsol at 570 eV, and in HSE06 and DD-PBE0 at 510 eV. (The cutoffs are smooth, and the program's warnings quote their upper ends, 10% higher.) Another method may prefer another site, spin or path than r²SCAN's. DD-PBE0 is PBE0 with 1/ε∞ of exact exchange, here 0.23. A full shell with a wide gap was tested for a magnetic state only in r²SCAN. There is no spin–orbit coupling, and no thermal or zero-point term. A cell's highest filled and lowest empty Kohn–Sham levels are given where they lie at the guest, shifted for its images, which can put them outside the gap.", "cells": "The film is modelled by 6 periodic cells, with no surface, which were chosen from 8 for a low energy and a wide gap. First the learned potential PET-MAD-S 1.6 quenched them from the melt at a median rate of about 70 K/ps, with springs to keep hot anions from pairing. r²SCAN, in an earlier build of our DFT code, then aged each by keeping whichever of over 100 local disturbances lowered it, and r²SCAN+rVV10 relaxed it to zero stress. This record uses 3 of them.", "check_against_measurements": "We found no measured energy of solution or charge level to check these against. Ten ions' bonds in silica, two silicate glasses and As₂Se₃ were a mean of 3.7% from those in X-ray absorption, and mostly too long, which missed our mark of 3%. The measured ions have compensating charges nearby, which these lack, and six are in a glass of another composition.", "known_errors": "Cells scatter by a median 0.14 eV, and in 10 trials another seed's first search moved the stablest energy by a mean of 0.15 eV (each about 6% of a typical one), and at worst by 0.65 eV. In cells four times as large, 9 energies at charge +1 moved by a mean of 0.02 eV (about 1%), 16 at +2 by 0.10 eV (2%), and 10 at higher charges by 0.25 eV (5%), and at worst by 0.53 eV. About a tenth of charged sites have a potential that is centred away from the guest, and can be further off. VASP's r²SCAN, at the same structures, differed from 21 energies of solution by a mean of 0.04 eV (1.5%). A search twice as hard found a site over 0.1 eV lower for 16 of 81 charges, and ended that much higher for 3. Real films have rarer and deeper sites, and other defects, than a few small cells do, and their density may differ.", "film_alone": {"atoms_in_a_cell": {"O": 75, "Ta": 30}, "density_g_per_cm3": 7.82, "r²SCAN_permittivity_at_Γ_as_a_median_of_three_cells": {"static": 22.33, "optical": 4.35}, "gap_at_Γ_eV": {"r²SCAN": 3.74, "r²SCAN+rVV10": 3.73, "PBEsol": 3.27, "HSE06": 4.81, "DD-PBE0": 5.39}}, "definitions": "An energy of solution is that of moving one atom from its own crystal (bcc Nb, relaxed in each semilocal method on a dense mesh), or from the vacuum, to the lowest site found in a cell. Any electrons go to or from the middle of that method's gap. A real contact sets another Fermi level, and each eV higher adds the charge × 1 eV, so a negative energy needn't mean that the metal dissolves. A charge is the whole cell's, and needn't be the guest's oxidation state. Its images are corrected by Kumagai and Oba's scheme. Charges from 0 to +5 were tried. A learned potential relaxed over 100 starts in a cell, in its voids and its bonds, and at each charge r²SCAN relaxed the lowest few and some others. In cell 1 r²SCAN also started from low sites found there for Sn, Ti and W. In cell 2 r²SCAN also started from low sites found there for Mo, Sn and W. In cell 3 r²SCAN also started from low sites found there for W, Sb and Ru. The guest replaces no atom, so a slow reaction with the film could end lower. A charge has values only if r²SCAN leaves no loose electron, hole or spin in the film in at least half of the cells, though the film's own bonds may take up or give a pair of electrons. A level under 0 or over the gap lies in a band. Two of the film's atoms count as bonded up to 0.33 Å over their covalent radii's sum, unless both are Si, Ge, B or P and they share two or more N, O or C neighbours. A bond is listed as broken or made only if their distance also changes by over 0.5 Å, and a metal's contacts with metals, Si or Ge aren't listed.", "stablest_charge_at_mid-gap": {"r²SCAN": "+5", "r²SCAN+rVV10": "+5", "PBEsol": "+5", "HSE06": "+5", "DD-PBE0": "+5"}, "its_mean_energy_of_solution_eV": {"from_its_crystal": {"r²SCAN+rVV10": -5.5, "PBEsol": -5.0}, "from_the_free_atom": {"r²SCAN": -11.77, "r²SCAN+rVV10": -12.26, "PBEsol": -12.7, "HSE06": -12.37, "DD-PBE0": -12.35}}, "references'_moments_μB": {"the_free_atom": 5.0}, "mean_charge_levels_over_the_valence_edge_eV": {"r²SCAN": {"+5/+4": 2.91, "+4/+2": 3.08, "+2/+1": 3.1}, "r²SCAN+rVV10": {"+5/+4": 2.9, "+4/+2": 3.07, "+2/+1": 3.09}, "PBEsol": {"+5/+3": 2.7, "+3/+2": 2.79, "+2/+1": 2.8}, "HSE06": {"+5/+4": 3.53, "+4/+3": 3.86, "+3/+1": 3.87}, "DD-PBE0": {"+5/+4": 3.83, "+4/+1": 4.15}}, "methods_agree_on": {"the_stablest_charge": true, "the_sign_from_its_crystal": true, "the_sign_from_the_free_atom": true}, "by_charge": {"+2": {"mean_from_the_free_atom_eV": {"r²SCAN": -8.32, "r²SCAN+rVV10": -8.82, "PBEsol": -9.43, "HSE06": -8.3, "DD-PBE0": -8.3}, "r²SCAN_lowest_sites": {"cell 1": {"charge_correction_in_that_eV": 0.38, "film's_bonds_changed": "none", "guest's_Bader_charge_e": 2.09, "cell's_moment_μB": 1.0, "guest's_Hirshfeld_moment_μB": 0.74, "highest_filled_level": {"over_the_film's_valence_edge_eV": 2.65, "share_on_the_guest": 0.57}}, "cell 2": {"charge_correction_in_that_eV": 0.32, "film's_bonds_changed": {"broken": {"Ta–O": 10}, "made": {"Ta–O": 9}}, "guest's_Bader_charge_e": 2.46, "cell's_moment_μB": 1.0, "guest's_Hirshfeld_moment_μB": 0.1}, "cell 3": {"from_its_crystal_eV": -2.1, "charge_correction_in_that_eV": 0.19, "film's_bonds_changed": {"broken": {"Ta–O": 4}, "made": {"Ta–O": 4}}, "guest's_Bader_charge_e": 2.11, "cell's_moment_μB": 1.0, "guest's_Hirshfeld_moment_μB": 0.48, "highest_filled_level": {"over_the_film's_valence_edge_eV": 2.46, "share_on_the_guest": 0.38}}}}, "+3": {"mean_from_the_free_atom_eV": {"r²SCAN": -9.5, "r²SCAN+rVV10": -9.99, "PBEsol": -10.58, "HSE06": -9.79, "DD-PBE0": -9.76}, "r²SCAN_lowest_sites": {"cell 1": {"charge_correction_in_that_eV": 0.77, "film's_bonds_changed": "none", "guest's_Bader_charge_e": 2.41, "cell's_moment_μB": 0, "highest_filled_level": {"over_the_film's_valence_edge_eV": 1.9, "share_on_the_guest": 0.36}, "lowest_empty_level": {"over_the_film's_valence_edge_eV": 3.07, "share_on_the_guest": 0.46}}, "cell 2": {"charge_correction_in_that_eV": 0.59, "film's_bonds_changed": {"broken": {"Ta–O": 10}, "made": {"Ta–O": 9}}, "neighbours_Å": "O 1.91, O 2.01, O 2.02, O 2.12, O 2.13, O 2.23, O 2.80", "guest's_Bader_charge_e": 2.49, "cell's_moment_μB": 0, "atoms_within_3.6_Å_of_the_guest_xyz": "O 0.42 -0.66 -1.74; O 1.11 -1.39 0.94; O -1.49 -1.12 0.76; O 0.44 1.97 -0.66; O -1.72 0.76 -1.00; O -0.97 1.29 1.54; O 2.71 0.70 -0.03; Ta 2.55 -0.20 1.83; Ta -2.48 0.01 2.20; Ta -1.35 2.75 -1.27; Ta 0.27 1.50 2.99; O 1.70 2.31 1.80; O -0.77 -0.37 3.37; Ta 2.29 2.66 -0.22"}, "cell 3": {"from_its_crystal_eV": -3.23, "charge_correction_in_that_eV": 0.64, "film's_bonds_changed": {"broken": {"Ta–O": 13}, "made": {"Ta–O": 17}}, "guest's_Bader_charge_e": 2.61, "cell's_moment_μB": 2.0, "guest's_Hirshfeld_moment_μB": 0.55, "highest_filled_level": {"over_the_film's_valence_edge_eV": 2.91, "share_on_the_guest": 0.36}, "atoms_within_3.6_Å_of_the_guest_xyz": "O -1.46 1.01 -0.29; O 0.65 -0.53 -1.79; O 0.92 0.17 1.76; O 1.18 1.63 -0.16; O -0.89 -1.71 0.71; Ta 1.80 2.12 1.68; O -3.05 -0.17 1.37; O 0.39 -3.14 -1.23; O -1.03 -0.70 3.26; Ta 1.57 -2.02 -2.39; Ta -3.02 1.65 0.79; O -2.07 -1.52 -2.45"}}}, "+4": {"mean_from_the_free_atom_eV": {"r²SCAN": -10.73, "r²SCAN+rVV10": -11.22, "PBEsol": -11.6, "HSE06": -11.25, "DD-PBE0": -11.21}, "r²SCAN_lowest_sites": {"cell 1": {"charge_correction_in_that_eV": 1.0, "film's_bonds_changed": {"broken": {"Ta–O": 6}, "made": {"Ta–O": 8}}, "neighbours_Å": "O 1.87, O 1.97, O 2.10, O 2.13, O 2.16, O 2.44", "guest's_Bader_charge_e": 2.56, "cell's_moment_μB": 1.0, "guest's_Hirshfeld_moment_μB": 0.71, "highest_filled_level": {"over_the_film's_valence_edge_eV": 2.44, "share_on_the_guest": 0.58}}, "cell 2": {"charge_correction_in_that_eV": 1.01, "film's_bonds_changed": {"broken": {"Ta–O": 10}, "made": {"Ta–O": 8}}, "neighbours_Å": "O 1.87, O 2.03, O 2.05, O 2.07, O 2.11, O 2.30", "guest's_Bader_charge_e": 2.58, "cell's_moment_μB": 1.0, "guest's_Hirshfeld_moment_μB": 0.64, "highest_filled_level": {"over_the_film's_valence_edge_eV": 2.15, "share_on_the_guest": 0.53}, "atoms_within_3.6_Å_of_the_guest_xyz": "O 0.49 -0.72 -1.65; O -1.47 -1.08 0.90; O 1.16 -1.18 1.22; O -1.69 0.79 -0.89; O 0.48 1.98 -0.56; O -0.84 1.28 1.72; O 2.83 0.72 0.22; Ta -1.32 2.80 -1.11; Ta -2.42 0.07 2.35; O 1.67 2.35 1.91; Ta 2.81 -0.19 2.02; Ta 2.32 2.68 -0.06; Ta 0.29 1.57 3.21; Ta -1.60 -3.11 0.86"}, "cell 3": {"from_its_crystal_eV": -4.8, "charge_correction_in_that_eV": 0.91, "film's_bonds_changed": {"broken": {"Ta–O": 13}, "made": {"Ta–O": 17}}, "neighbours_Å": "O 1.79, O 1.98, O 2.01, O 2.03, O 2.05", "guest's_Bader_charge_e": 2.61, "cell's_moment_μB": 1.0, "guest's_Hirshfeld_moment_μB": 0.55, "highest_filled_level": {"over_the_film's_valence_edge_eV": 2.8, "share_on_the_guest": 0.44}}}}, "+5": {"mean_from_the_free_atom_eV": {"r²SCAN": -11.77, "r²SCAN+rVV10": -12.26, "PBEsol": -12.7, "HSE06": -12.37, "DD-PBE0": -12.35}, "r²SCAN_lowest_sites": {"cell 1": {"charge_correction_in_that_eV": 1.46, "film's_bonds_changed": {"broken": {"Ta–O": 6}, "made": {"Ta–O": 8}}, "neighbours_Å": "O 1.79, O 1.86, O 2.05, O 2.08, O 2.14, O 2.60", "guest's_Bader_charge_e": 2.85, "cell's_moment_μB": 0, "lowest_empty_level": {"over_the_film's_valence_edge_eV": 2.94, "share_on_the_guest": 0.44}, "atoms_within_3.6_Å_of_the_guest_xyz": "O -0.82 1.31 -0.91; O -1.52 -0.94 0.53; O -0.15 1.37 1.52; O 0.96 -0.37 -1.81; O 1.49 -0.25 1.51; O 1.42 -2.17 -0.12; O -2.62 1.40 1.22; Ta 0.84 0.75 3.15; O -1.63 -1.40 -2.68; Ta -3.30 -0.33 1.10; Ta 0.04 -1.19 -3.33; O 3.53 -0.31 -0.25; Ta 2.86 -1.72 1.20"}, "cell 3": {"from_its_crystal_eV": -6.0, "charge_correction_in_that_eV": 1.38, "film's_bonds_changed": {"broken": {"Ta–O": 13}, "made": {"Ta–O": 17}}, "guest's_Bader_charge_e": 2.87, "cell's_moment_μB": 0, "atoms_within_3.6_Å_of_the_guest_xyz": "O -1.43 1.02 -0.27; O 0.71 -0.51 -1.68; O -0.76 -1.67 0.63; O 0.84 0.27 1.76; O 1.16 1.66 -0.15; Ta 1.81 2.15 1.71; O -2.97 -0.16 1.39; O 0.42 -3.14 -1.25; O -1.02 -0.74 3.27; O -2.05 -1.50 -2.43; Ta 1.58 -2.04 -2.40; Ta -3.01 1.68 0.81"}}}}, "charges_with_no_value": {"0": "In r²SCAN an electron lies in the film, away from the guest, in most or all of the cells."}, "doubts": ["Some of these results are doubtful; see the notes after them."], "notes_on_the_results": {"doubts": ["At charge +1 in cell 2, in r²SCAN, r²SCAN+rVV10, PBEsol, HSE06 and DD-PBE0, an electron lies in the film, away from the guest.", "At charge +2 in cell 2, in r²SCAN, r²SCAN+rVV10, PBEsol, HSE06 and DD-PBE0, an electron lies in the film, away from the guest.", "At charge +3 in cell 1, the program questions the state or energy in DD-PBE0 (unconfirmed_nonmagnetic_state).", "At charge +3 in cell 3, in r²SCAN, r²SCAN+rVV10, PBEsol and HSE06, an electron lies in the film, away from the guest.", "At charge +3 in cell 3, in DD-PBE0, much of the spin lies in the film, away from the guest."]}, "run_times": ["the guest's starting places, by geometry alone, 3 runs: 5 to 7 s each on 4 vCPUs (AMD EPYC 9755).", "relaxations with a learned potential, and not DFT, 36 runs (106 atoms): 6 to 20 s each on one shared H100.", "relaxations at each charge, in r²SCAN at the searches' cutoff, in our DFT code, 3 runs (106 atoms): 174 to 222 s each on one H100.", "relaxations at each charge, in r²SCAN at the searches' cutoff, in our DFT code, 19 runs (106 atoms): 142 to 2,357 s each on 4 vCPUs (AMD EPYC 9755).", "single points in r²SCAN, then r²SCAN+rVV10, then PBEsol, with the search for lower states, in our DFT code, 18 runs (105 to 106 atoms): 105 to 949 s each on 8 vCPUs (AMD EPYC, AMD EPYC 9755).", "single points in HSE06, then DD-PBE0, with the search for lower states, in our DFT code, 3 runs (105 atoms): 15 to 18 s each on one H200.", "relaxations of the film with the guest taken out, in r²SCAN at the searches' cutoff, in our DFT code, 13 runs (105 atoms): 157 to 1,312 s each on 4 vCPUs (AMD EPYC 9755).", "single points in r²SCAN, with the search for lower states, in our DFT code, 11 runs (105 atoms): 123 to 659 s each on 8 vCPUs (AMD EPYC 9755).", "single points in HSE06, then DD-PBE0, with the search for lower states, in our DFT code, 15 runs (106 atoms): 16 to 77 s each on one H100.", "the free atom in r²SCAN, in our DFT code (1 atoms): 62 s on 8 vCPUs (AMD EPYC).", "the free atom in r²SCAN+rVV10, in our DFT code (1 atoms): 88 s on 8 vCPUs (AMD EPYC).", "the free atom in PBEsol, in our DFT code (1 atoms): 135 s on 8 vCPUs (AMD EPYC).", "the free atom in HSE06, in our DFT code (1 atoms): 79 s on 8 vCPUs (AMD EPYC).", "the free atom in DD-PBE0, in our DFT code (1 atoms): 191 s on 8 vCPUs (Intel Xeon Platinum 8259CL).", "the guest's own crystal, relaxed in r²SCAN, in our DFT code (1 atoms): 11 s on 8 vCPUs (AMD EPYC).", "the guest's own crystal, relaxed in r²SCAN+rVV10, in our DFT code (1 atoms): 13 s on 8 vCPUs (AMD EPYC).", "the guest's own crystal, relaxed in PBEsol, in our DFT code (1 atoms): 10 s on 8 vCPUs (AMD EPYC)."]}